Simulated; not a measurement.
{"formula": "Mn4SiO4(TeO3)Cl2", "space_group": "P2_1/m", "property": "magnetic ordering temperature, exchange couplings and magnons", "method": {"name": "r²SCAN+U+rVV10 (U = 1.7 eV on Mn) fit to collinear orders' energies, with a classical Monte Carlo", "program": "The DFT code and UppASD 6.0.2", "known_error": "On oxides and fluorides with a U it was mostly too low, and came within a quarter of the measured ordering temperature for 7 of 9 in our first test but only 1 of 11 in a second, where it gave 0.1 to 2 times the measured one, and it was far too high for a ferromagnetic iodide."}, "notes": ["These values belong to the calculated collinear order, which may well not be the real one, and another order would have others.", "The couplings are from the energies of collinear orders, with the relaxed crystal held. 23 runs were made, in cells of up to 60 atoms. The k-meshes have 12 to 24 points. The order's distortion, which is averaged out of the structure, is left out of these runs too. It lowers the calculated order, so the model can understate that order's stability and its ordering temperature.", "The model leaves out anisotropy, which can hold a collinear order against a small gain.", "The Curie–Weiss temperature is much rougher than an ordering temperature, and can have the wrong sign where couplings compete.", "A coupling's neighbours are the number of such pairs that an atom of its first site has, on average.", "With the same couplings, quantum spins S would have mean-field and Curie–Weiss temperatures (S + 1)/S times as large as these classical ones.", "With a U the couplings and magnons may still be too strong. Classical spins order too low, which can hide that in the temperature.", "An element's sites are numbered as they come in the structure.", "The values leave out spin–orbit coupling.", "The remaining notes are on the crystal's structure and ground state.", "In our tests on oxides of divalent Mn or Ni, the gap in r²SCAN with a U was mostly too narrow, by up to 1.8 eV.", "r²SCAN+U+rVV10 can choose the wrong magnetic order, or give one to a crystal that really has none."], "caution": "Some of these results are doubtful; see the notes after them.", "structure": {"cell": {"a": 5.489, "b": 6.384, "c": 12.568, "beta": 94.25}, "sites": [["Mn", "2e", 0.0122, 0.25, 0.3313], ["Mn", "2e", 0.1446, 0.25, 0.8321], ["Mn", "4f", 0.3627, 0.0066, 0.1426], ["Si", "2e", 0.8456, 0.25, 0.0614], ["O", "2e", 0.1277, 0.25, 0.1121], ["O", "2e", 0.4844, 0.25, 0.7526], ["O", "2e", 0.8364, 0.25, 0.9302], ["O", "4f", 0.1065, 0.5446, 0.2807], ["O", "4f", 0.2895, 0.5357, 0.9036], ["Te", "2e", 0.7036, 0.25, 0.6414], ["Cl", "2e", 0.1478, 0.25, 0.5175], ["Cl", "2e", 0.5711, 0.25, 0.3254]], "relaxed_in": "r²SCAN+U+rVV10 (U = 1.7 eV on Mn)", "starting_structure": "a measured one from the Crystallography Open Database"}, "values": {"neel_temperature_K": null, "mean_field_temperature_K": null, "curie_weiss_temperature_K": -127, "model_keeps_the_order": false, "magnon_bandwidth_meV": null, "mean_spins_with_what_they_induce_μB": {"Mn1": 5.0, "Mn2": 5.0, "Mn3": 5.0}, "chief_couplings": [{"pair": "Mn3–Mn3", "distance_Å": 3.11, "neighbours": 1, "spins": "opposed", "J_meV": -28.0}, {"pair": "Mn3–Mn3", "distance_Å": 3.99, "neighbours": 1, "spins": "half opposed", "J_meV": -1.1}, {"pair": "Mn2–Mn3", "distance_Å": 3.16, "neighbours": 2, "spins": "opposed", "J_meV": -6.3}, {"pair": "Mn2–Mn3", "distance_Å": 3.27, "neighbours": 2, "spins": "opposed", "J_meV": -4.8}, {"pair": "Mn1–Mn3", "distance_Å": 3.52, "neighbours": 2, "spins": "half opposed", "J_meV": -0.8}, {"pair": "Mn1–Mn3", "distance_Å": 4.42, "neighbours": 2, "spins": "half opposed", "J_meV": -2.3}, {"pair": "Mn1–Mn2", "distance_Å": 3.86, "neighbours": 2, "spins": "half opposed", "J_meV": -2.2}, {"pair": "Mn1–Mn1", "distance_Å": 5.49, "neighbours": 2, "spins": "parallel", "J_meV": -3.8}]}, "ground_state": {"method": "r²SCAN+U+rVV10", "program": "dft", "energy_above_hull_meV_per_atom": 0, "magnetic_order": "antiferromagnetic"}, "notes_on_the_results": {"notes": ["They are fitted to E = −Σ J e·e over pairs of unit vectors, so a positive J favours parallel spins. There are 16 couplings, out to 5.5 Å, which take in those of longer bonds. Of the couplings, 8 are too small to tell from none, and taken as none. The fit misses the energies by 0.47 meV per spin, where those energies span 29 meV per spin. With only 8 of the couplings it misses by 1.4, so the others may be standing in for something else, and the results are rough.", "All of one atom's couplings add up to: Mn1 −7.55, Mn2 +22.3, Mn3 +39.1 meV. In such a sum each counts as positive where it favours this order. In the model, parallel spins lie 28 meV per spin above this order, with the structure held.", "Cooled in UppASD, the model ends in a spiral or canted state, 2.0 meV per spin below this order. That gain is 14.7% of the cooled state's energy. In that state the Mn1–Mn2 pairs at 3.86 Å that are parallel in this order have a mean cosine of −0.20, and the Mn1–Mn1 pairs at 5.49 Å that are parallel in this order have a mean cosine of −1.00.", "In a classical Monte Carlo (UppASD) the cooled state orders at 32 K, against 136 K in mean field. Since that state isn't the collinear order that was calculated, neither of its temperatures is given as a value. In one direction its order has next to no stiffness, since its layers or chains are hardly coupled or since couplings cancel, and a lone layer or chain of such spins never quite orders. So the Monte Carlo's figure is only an estimate: the temperature at which the order spreads across the finite sample that was simulated, or across one of its layers. Whether and where the real crystal orders would depend on its anisotropy and on quantum fluctuations, which are left out.", "The remaining notes are on the crystal's structure and ground state.", "In its magnetic order, a distortion shifts atoms by up to 0.01 Å, which is averaged out in the structure that is given."]}, "run_times": {"this_property": ["r²SCAN+U+rVV10 single point, 23 runs (spin-polarised): from 14 s (30 atoms, 24 k-points) to 53 s (60 atoms, 12 k-points) on 16 vCPUs, summing to 10 min.", "UppASD, classical Heisenberg Monte Carlo temperature scan with the model's ground state (16 spins and 52 couplings per cell, supercells of some thousands of spins): 40 s on 16 vCPUs (Intel Xeon).", "Together these used 2.9 vCPU-hours."]}}